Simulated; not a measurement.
{"film": "amorphous silicon oxycarbide with 9% C and no H", "gas": "He", "method": "Plane-wave PAW DFT in VASP 6.6.1, at Γ, in fixed periodic cells with one neutral molecule or atom of the gas. The learned potential PET-MAD-S 1.6, with D3, proposed the sites and paths, and chose the optimiser's steps. Any structure here was then relaxed on r²SCAN+rVV10's own forces, with a cutoff of 400 eV and VASP's standard PAW datasets for most non-metals. Those settings also gave the vibrations, and leave multiple bonds such as N₂'s about 1% too long. Energies are single points at those structures, with more accurate datasets and a cutoff of 600 eV, in r²SCAN+rVV10, rev-vdW-DF2, PBE0-D3(BJ) and r²SCAN. The last lacks long-range dispersion, and any of them may prefer another site or path than the first's. Spin is assumed to be absent. Energies have no zero-point or thermal term, unless they say so.", "cells": "The film is modelled by 5 periodic cells, with no surface, which were chosen from 12 for a low energy and a wide gap. Each was built from chosen groups, with no dangling bond, by Wooten, Winer and Weaire's bond switching on our own rough springs, at a chosen 2.3 g/cm³, so its chemistry is assumed, and a deposited film has more defects. The learned potential PET-MAD-S 1.6 then relaxed each, with or without a brief anneal, and kept whichever of 50 or more local disturbances lowered it, and r²SCAN+rVV10 relaxed it to zero stress. This case tried 5 of them, with their atoms relaxed again in VASP.", "check_against_measurements": "This case has no verdict of its own. r²SCAN+rVV10's medians, with zero-point energy, were compared with measurements by marks that were set beforehand. Plain, melt-quenched amorphous SiO₂ passes, against silica glass. For He, Ne, H₂, O₂, Ar and N₂ the barriers to diffusion are off by 0.11 eV (14%) on average, and the permeabilities, at 200 to 1,000 °C, by a factor of 5. With Kr too, the permeabilities' activation energies are off by 0.16 eV (19%). Ar's barriers are too high, and O₂'s and N₂'s too low. SiO₂ of ordinary density that was built by bond switching is too open: its permeabilities are about 30 times too high, and their activation energies just miss their mark of 25%. A looser set of four barriers to diffusion, whose real films may differ from these cells, is off by 44%, and misses its mark of 35%. He's in amorphous ZrSiO₄ is within 1%, and water's is too low by under 10% in SiO₂ and by about a quarter in porous SiCOH, but H₂'s in hydrogenated carbon is six times too high. Against membranes that probably have pores or defects, with no mark, the activation energies of He and H₂ in SiC:H are six to eight times too high, and in the most methylated SiCOH, He's is about 20% too high and CO₂'s a third of the measured one. So a deposited film may pass a gas far more easily than these cells do.", "known_errors": "These are of the barrier to permeation in r²SCAN+rVV10, with percentages of the values' mean size. A case's cells scatter by 0.42 eV (37%) on average, as a standard deviation, so a median of five is itself rough. In cells of 22 films, nearly all of light elements, eight k-points or single points in a second code (our DFT code) each moved it by under 0.01 eV (under 1%) on average. Relaxing at the final settings moved it by 0.02 eV (1%), mostly through one cell that fell by a fifth. In the learned potential, eight copies of the cell with one molecule lowered it by 0.04 eV (3%) on average, and by up to 0.12 eV, in the 20 that converged. A harder search from another seed gave the same value, to 0.03 eV, in 24 of 28 cells, a lower one in two, a higher one in one, and no path in one. ", "film_alone": {"atoms_in_a_cell": {"Si": 42, "C": 10, "O": 64}, "density_g_per_cm3": 2.39, "median_gap_at_Γ_eV": {"r²SCAN+rVV10": 5.06, "rev-vdW-DF2": 4.44, "PBE0-D3(BJ)": 6.71, "r²SCAN": 5.12}}, "definitions": "A cell's path is the lowest that was found on which the gas can go on without end, in any one direction, through the periodic film. A window is a narrow place between two voids, and a top is a maximum of the energy along a path. The barrier to permeation is the highest top's energy minus the free gas's, and is negative where the whole path lies below that. The barrier to diffusion is that top's energy minus the cell's lowest site's, for a gas that has come to equilibrium among the sites. The gas has to stay whole, with no new covalent bond, though it may bind to a metal's ion, and H₂O, NH₃, HF and H₂ to any cation. Nothing here includes pinholes, cracks, grain boundaries, pores wider than a cell or transport after a reaction, any of which can carry far more in a real film. The potential searched the windows, dropping any hop in which the gas reacts, and it alone shows that a path joins up. DFT converged those of its tops that could be the highest, and their rivals, and then relaxed to both sides of the highest. A ring is a loop of the film's bonds at that top. The gas is followed in straight lines from the top to the minima on both sides, and may cross the smallest ring well before or after the top, which counts only if that ring is still whole. A larger ring is also named if one was found around the gas at the top. A top's lowest vibration is taken for the one along the path, and is left out. The gas's vibrations are harmonic, with the film held. One whose force constant is negative or under 0.05 eV/Å² is listed as soft, and is raised to that wherever it's used. The film's strain energy is that of its atoms as they stand, with the gas taken away, minus the relaxed film's. Two of the film's atoms count as bonded up to 0.33 Å beyond their covalent radii's sum, but not a metal to a metal, Si or Ge, nor two cations that only share an edge. A bond is listed as broken or made only if their distance also changes by more than 0.5 Å.", "cells_with_a_value": 5, "median_barrier_to_permeation_eV": {"r²SCAN+rVV10": 0.12, "rev-vdW-DF2": 0.15, "PBE0-D3(BJ)": 0.1, "r²SCAN": 0.16}, "methods_with_dispersion_agree_on_that": {"on_the_sign": true, "spread_eV": 0.05, "as_a_percent_of_r²SCAN+rVV10's": 42}, "median_barrier_to_diffusion_eV": {"r²SCAN+rVV10": 0.16, "rev-vdW-DF2": 0.21, "PBE0-D3(BJ)": 0.15, "r²SCAN": 0.16}, "r²SCAN+rVV10's_medians_with_the_gas's_zero-point_energy_eV": {"permeation": 0.15, "diffusion": 0.18}, "rough_permeability": {"about": "By transition-state theory at each cell's highest top alone: (kT/h) × (q_top/q_gas) × exp(−E/kT) × L²/(3V) ÷ RT. E is the barrier to permeation with no zero-point energy, L the path's repeat and V the cell's volume. q_top is the partition function of the gas's vibrations there, less the lowest, and q_gas the free ideal gas's in a unit volume, both from the bottoms of their wells. Every method takes r²SCAN+rVV10's vibrations. For a dilute gas, the flux through a film is this times the difference in pressure, divided by the thickness. It leaves out other paths and tops, tunnelling, the film's own motion and any change in the film on heating. It's therefore uncertain by a power of ten at best, and by many where the barrier is high, the film is cold or the cells differ.", "median_log10_of_mol_per_m_s_Pa": {"25 °C": {"r²SCAN+rVV10": -15.2, "rev-vdW-DF2": -15.8, "PBE0-D3(BJ)": -15.0, "r²SCAN": -15.9}, "200 °C": {"r²SCAN+rVV10": -14.3, "rev-vdW-DF2": -14.7, "PBE0-D3(BJ)": -14.2, "r²SCAN": -14.8}, "400 °C": {"r²SCAN+rVV10": -13.9, "rev-vdW-DF2": -14.1, "PBE0-D3(BJ)": -13.8, "r²SCAN": -14.2}, "900 °C": {"r²SCAN+rVV10": -13.4, "rev-vdW-DF2": -13.5, "PBE0-D3(BJ)": -13.3, "r²SCAN": -13.6}}, "r²SCAN+rVV10's_in_each_cell": {"25 °C": [-25.4, -12.3, -14.3, -15.8, -15.2], "200 °C": [-21.0, -12.2, -13.8, -14.8, -14.3], "400 °C": [-18.7, -12.2, -13.5, -14.2, -13.9], "900 °C": [-16.4, -12.1, -13.2, -13.7, -13.4]}}, "by_cell": {"cell 1": {"search": "The potential tried 71 windows and relaxed 13 hops among 29 sites, in 5,767 force calls. The path repeats after 11.7 Å. DFT was run at 1 of its 4 tops, and at 0 of rival paths.", "highest_top": {"energy_above_the_free_gas_eV": {"r²SCAN+rVV10": 0.67, "rev-vdW-DF2": 0.74, "PBE0-D3(BJ)": 0.65, "r²SCAN": 0.73}, "r²SCAN+rVV10": {"it_is": "a converged saddle", "zero-point_energy_above_the_free_gas's_eV": 0.06, "gas's_wavenumbers_per_cm": [450, 590], "nearest_contacts_Å": "He···O 2.16, He···O 2.17, He···O 2.17, He···Si 2.72, He···O 2.74, He···O 2.78", "gas's_Bader_charge": -0.02, "from_its_centre_to_the_untouched_film's_nearest_atom_Å": 1.78, "film's_largest_move_Å": "O 0.39", "film's_strain_energy_eV": 0.21, "film's_bonds_changed": "none", "film's_atoms_within_4_Å_of_that_centre": "O 1.04 -0.78 1.73; O 0.85 1.19 -1.60; O -1.99 -0.30 -0.81; Si -0.36 -0.99 2.51; O 2.60 0.81 0.35; O -1.48 2.21 0.81; C -2.14 -0.44 1.91; Si 2.25 1.64 -0.96; Si 2.56 -0.31 1.46; O -0.23 -2.92 -0.69; Si -2.77 -1.16 0.35; Si -0.09 2.20 -2.43; Si -2.60 0.69 -1.96; Si -2.48 1.38 1.79; O -1.37 1.28 -2.89; Si 0.21 -3.52 0.76; Si -1.97 3.21 -0.38; O -0.15 0.06 3.79; C -0.46 -2.91 2.43; O 3.38 -1.59 0.93; O 2.23 3.19 -0.58; C -0.49 3.69 -1.34"}}, "barrier_to_diffusion_eV": {"r²SCAN+rVV10": 0.72, "rev-vdW-DF2": 0.79, "PBE0-D3(BJ)": 0.7, "r²SCAN": 0.73}, "the_step_across_that_top_in_r²SCAN+rVV10": {"gas's_move_Å": 7.9, "film's_largest_move_Å": 0.0, "smallest_ring_found_that_the_gas_passes_through": "Si₆CO₅", "top_above_the_minima_on_its_two_sides,_at_the_relaxations'_settings_eV": [0.71, 0.71]}}, "cell 2": {"search": "The potential tried 65 windows and relaxed 45 hops among 45 sites, in 4,801 force calls. The path repeats after 11.6 Å. DFT was run at 7 of its 7 tops, and at 0 of rival paths.", "highest_top": {"energy_above_the_free_gas_eV": {"r²SCAN+rVV10": -0.02, "rev-vdW-DF2": -0.03, "PBE0-D3(BJ)": -0.03, "r²SCAN": 0.02}, "r²SCAN+rVV10": {"it_is": "the highest of a few structures that were relaxed across the path, as no saddle converged near the proposed one", "zero-point_energy_above_the_free_gas's_eV": 0.01, "gas's_wavenumbers_per_cm": [80, 150], "nearest_contacts_Å": "He···O 2.87, He···O 2.89, He···O 2.94, He···O 3.13, He···O 3.23, He···Si 3.51", "gas's_Bader_charge": -0.01, "from_its_centre_to_the_untouched_film's_nearest_atom_Å": 2.86, "film's_largest_move_Å": "O 0.01", "film's_strain_energy_eV": 0.0, "film's_bonds_changed": "none", "film's_atoms_within_4_Å_of_that_centre": "O 0.25 0.57 2.80; O -0.31 -1.29 -2.57; O 0.91 1.78 -2.16; O -2.10 -2.20 -0.74; O 3.02 0.46 -1.05; Si 2.47 1.84 -1.69; Si -1.72 -2.03 -2.32; Si 1.86 0.49 3.01; O 2.79 1.24 1.91; Si -1.10 0.95 3.65"}}, "barrier_to_diffusion_eV": {"r²SCAN+rVV10": 0.02, "rev-vdW-DF2": 0.03, "PBE0-D3(BJ)": 0.01, "r²SCAN": 0.01}, "the_step_across_that_top_in_r²SCAN+rVV10": {"gas's_move_Å": 4.0, "film's_largest_move_Å": 0.0, "smallest_ring_found_that_the_gas_passes_through": "Si₁₂CO₁₁", "top_above_the_minima_on_its_two_sides,_at_the_relaxations'_settings_eV": [0.02, 0.01]}}, "cell 3": {"search": "The potential tried 72 windows and relaxed 28 hops among 34 sites, in 3,679 force calls. The path repeats after 11.5 Å. DFT was run at 5 of its 5 tops, and at 0 of rival paths.", "highest_top": {"energy_above_the_free_gas_eV": {"r²SCAN+rVV10": 0.06, "rev-vdW-DF2": 0.08, "PBE0-D3(BJ)": 0.04, "r²SCAN": 0.11}, "r²SCAN+rVV10": {"it_is": "a converged saddle", "zero-point_energy_above_the_free_gas's_eV": 0.03, "gas's_wavenumbers_per_cm": [180, 310], "nearest_contacts_Å": "He···O 2.46, He···O 2.55, He···O 2.56, He···O 3.13, He···O 3.21, He···Si 3.30", "gas's_Bader_charge": -0.01, "from_its_centre_to_the_untouched_film's_nearest_atom_Å": 2.43, "film's_largest_move_Å": "O 0.04", "film's_strain_energy_eV": 0.01, "film's_bonds_changed": "none", "film's_atoms_within_4_Å_of_that_centre": "O -0.88 0.99 -2.08; O 0.92 -2.26 0.75; O 0.46 0.91 2.35; O 0.06 -2.71 -1.56; O -2.21 1.32 1.92; Si 0.02 -3.30 -0.04; O 2.49 -0.75 2.16; Si -0.90 1.60 2.84; Si 1.68 -2.14 2.14; Si -2.25 1.88 -1.96; Si -0.23 0.50 -3.51; O -2.99 1.92 -0.49; O 1.29 -0.07 -3.34; Si 1.89 0.49 3.02; O -0.74 3.59 0.31; O 0.43 -1.98 3.20; O -1.45 -3.63 0.55"}}, "barrier_to_diffusion_eV": {"r²SCAN+rVV10": 0.11, "rev-vdW-DF2": 0.14, "PBE0-D3(BJ)": 0.09, "r²SCAN": 0.1}, "the_step_across_that_top_in_r²SCAN+rVV10": {"gas's_move_Å": 4.6, "film's_largest_move_Å": 0.0, "smallest_ring_found_that_the_gas_passes_through": "Si₉O₉", "top_above_the_minima_on_its_two_sides,_at_the_relaxations'_settings_eV": [0.11, 0.09]}}, "cell 4": {"search": "The potential tried 71 windows and relaxed 13 hops among 27 sites, in 3,406 force calls. The path repeats after 11.8 Å. DFT was run at 1 of its 6 tops, and at 0 of rival paths.", "highest_top": {"energy_above_the_free_gas_eV": {"r²SCAN+rVV10": 0.14, "rev-vdW-DF2": 0.16, "PBE0-D3(BJ)": 0.14, "r²SCAN": 0.19}, "r²SCAN+rVV10": {"it_is": "a converged saddle", "zero-point_energy_above_the_free_gas's_eV": 0.04, "gas's_wavenumbers_per_cm": [250, 380], "nearest_contacts_Å": "He···O 2.38, He···O 2.43, He···O 2.54, He···O 2.71, He···Si 2.88, He···O 2.92", "gas's_Bader_charge": -0.02, "from_its_centre_to_the_untouched_film's_nearest_atom_Å": 2.3, "film's_largest_move_Å": "O 0.08", "film's_strain_energy_eV": 0.02, "film's_bonds_changed": "none", "film's_atoms_within_4_Å_of_that_centre": "O -1.81 0.70 1.38; O 2.31 0.55 -0.51; O -0.81 -2.06 -1.26; O 1.01 -0.79 -2.38; Si 2.35 -0.78 -1.46; O 0.59 1.31 2.55; Si -0.50 -1.34 -2.69; Si -1.01 1.39 2.63; O -2.88 0.65 -1.10; O -0.57 3.19 0.12; Si -3.09 1.06 0.42; O 2.78 -1.90 -0.32; O -1.76 -0.37 -3.11; Si 3.59 0.88 0.45; Si -2.02 -3.09 -0.95; O 2.96 1.98 1.51; O -3.27 -2.07 -0.72; Si 2.12 1.71 2.90"}}, "barrier_to_diffusion_eV": {"r²SCAN+rVV10": 0.17, "rev-vdW-DF2": 0.21, "PBE0-D3(BJ)": 0.18, "r²SCAN": 0.19}, "the_step_across_that_top_in_r²SCAN+rVV10": {"gas's_move_Å": 5.6, "film's_largest_move_Å": 0.0, "smallest_ring_found_that_the_gas_passes_through": "Si₇O₇", "top_above_the_minima_on_its_two_sides,_at_the_relaxations'_settings_eV": [0.16, 0.16]}}, "cell 5": {"search": "The potential tried 71 windows and relaxed 13 hops among 34 sites, in 3,559 force calls. The path repeats after 11.7 Å. DFT was run at 2 of its 5 tops, and at 0 of rival paths.", "highest_top": {"energy_above_the_free_gas_eV": {"r²SCAN+rVV10": 0.12, "rev-vdW-DF2": 0.15, "PBE0-D3(BJ)": 0.1, "r²SCAN": 0.16}, "r²SCAN+rVV10": {"it_is": "a converged saddle", "zero-point_energy_above_the_free_gas's_eV": 0.03, "gas's_wavenumbers_per_cm": [140, 400], "nearest_contacts_Å": "He···O 2.38, He···O 2.40, He···O 2.71, He···Si 2.73, He···O 2.75, He···Si 2.87", "gas's_Bader_charge": -0.01, "from_its_centre_to_the_untouched_film's_nearest_atom_Å": 2.34, "film's_largest_move_Å": "O 0.05", "film's_strain_energy_eV": 0.01, "film's_bonds_changed": "none", "film's_atoms_within_4_Å_of_that_centre": "O 2.18 -0.90 -0.34; O -2.23 0.85 0.27; O -0.36 1.26 2.37; Si -1.84 0.83 1.84; O 0.30 -1.02 -2.54; Si 1.69 -1.48 -1.78; O 1.69 -0.15 2.64; O -2.18 -0.61 2.49; O 1.91 2.46 1.74; O 1.25 -3.02 -1.51; Si 0.57 0.60 3.53; Si 3.69 -0.93 0.35; Si -3.65 1.47 -0.29"}}, "barrier_to_diffusion_eV": {"r²SCAN+rVV10": 0.16, "rev-vdW-DF2": 0.21, "PBE0-D3(BJ)": 0.15, "r²SCAN": 0.16}, "the_step_across_that_top_in_r²SCAN+rVV10": {"gas's_move_Å": 4.7, "film's_largest_move_Å": 0.0, "smallest_ring_found_that_the_gas_passes_through": "Si₁₀CO₉", "top_above_the_minima_on_its_two_sides,_at_the_relaxations'_settings_eV": [0.15, 0.16]}}}, "run_times": ["r²SCAN+rVV10 relaxation and vibrations of the free gas, in VASP (1 atoms): 45 s on 16 vCPUs (AMD EPYC).", "single points in r²SCAN+rVV10, then rev-vdW-DF2, then r²SCAN, then PBE0-D3(BJ), in VASP, 16 runs (1 to 117 atoms): 185 to 1,708 s each on 16 vCPUs (AMD EPYC, Intel Xeon).", "r²SCAN+rVV10 relaxation of the film alone, in VASP, 6 runs (116 atoms): 166 to 425 s each on 16 vCPUs (AMD EPYC, Intel Xeon).", "the search for sites and paths with the learned potential PET-MAD-S 1.6, 5 runs (117 atoms): 453 to 1,308 s each on 16 vCPUs (AMD EPYC, Intel Xeon).", "r²SCAN+rVV10 relaxation of the gas at a site, in VASP, 20 runs (117 atoms): 199 to 1,416 s each on 16 vCPUs (AMD EPYC, Intel Xeon).", "r²SCAN+rVV10 search for the saddle at a top, in VASP, 16 runs (117 atoms): 271 to 1,598 s each on 16 vCPUs (AMD EPYC, Intel Xeon).", "r²SCAN+rVV10 relaxations from both sides of the highest top, in VASP, 5 runs (117 atoms): 675 to 1,817 s each on 16 vCPUs (AMD EPYC, Intel Xeon).", "single points in r²SCAN+rVV10, in VASP, 10 runs (116 atoms): 274 to 555 s each on 16 vCPUs (AMD EPYC, Intel Xeon).", "r²SCAN+rVV10 vibrations of the gas in the held film, in VASP, 10 runs (117 atoms): 280 to 591 s each on 16 vCPUs (AMD EPYC, Intel Xeon)."]}